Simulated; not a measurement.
{"formula": "PaOI", "space_group": "C2/m", "property": "magnetic ground state among collinear orders", "method": {"name": "r²SCAN+rVV10", "program": "dft", "known_error": "On compounds of Ce, Yb and the actinides in our tests, it told rightly whether a magnet has a net moment or is an antiferromagnet in 29 of 41, and gave moments to 30 of 43 that have no magnetic order. Its competing phases and elements may have used any of our builds. Put on one zero, their energies agreed within 0.13 meV per atom in nine of ten, but about one magnetic run in fifty ended in another state."}, "notes": ["The moments are spins alone, and a site's is that within a sphere whose radius is about 0.4 of its atom's shortest bond.", "The values with spin–orbit coupling rest on a further run, with no atom moved and the spins started along c. All the others leave it out.", "The polarisation is averaged over about 0.1 eV.", "Few compounds of Pa have been made, so a missing competing phase is likelier than usual.", "A partly filled 5f shell has several states in r²SCAN, and a calculation can end in one that is up to 0.1 eV per atom above the lowest, with another gap and another ranking of the magnetic orders.", "The moments on protactinium are the spins alone, without the orbital moment, which opposes the spin and is usually as large or larger. The real moments on protactinium, and their order, may be quite different, or they may vanish.", "r²SCAN+rVV10 can give a metal moments that are too large, or that the real one lacks, and can choose the wrong order."], "caution": "Some of these results are doubtful; see the notes after them.", "structure": {"cell": {"a": 6.899, "b": 3.918, "c": 11.021, "beta": 100.34}, "sites": [["Pa", "4i", 0.1129, 0, 0.3742], ["O", "4i", 0.2123, 0, 0.5929], ["I", "4i", 0.3816, 0, 0.1605]], "relaxed_in": "r²SCAN+rVV10", "starting_structure": "a calculated one from the Alexandria database"}, "values": {"magnetic_order": "ferromagnetic", "kind_of_order_is_decided_in_this_method": false, "net_moment_μB_per_formula_unit": 1.0, "magnetisation_T": 0.16, "site_moments_μB": {"Pa": 0.68, "O": -0.03}, "spin_polarisation_at_fermi_level_percent": 100, "whole_band_gap_of_the_insulating_spin_eV": 0.67, "with_spin_orbit": {"sizes_of_spin_moments_μB": {"Pa": 0.62}, "net_spin_moment_μB_per_formula_unit": 0.94}, "without_it_on_the_same_k_points": {"sizes_of_spin_moments_μB": {"Pa": 0.68}, "net_spin_moment_μB_per_formula_unit": 1.0}, "list_of_orders": [{"order": "spins opposed in none of the Pa–Pa pairs at 3.41 Å, none at 3.64 Å and all at 8.11 Å", "energy_meV_per_magnetic_atom": -0.1}, {"order": "parallel spins", "energy_meV_per_magnetic_atom": 0}, {"order": "spins opposed in none of the Pa–Pa pairs at 3.41 Å, half at 3.64 Å and all at 8.11 Å", "energy_meV_per_magnetic_atom": 18.9}, {"order": "spins opposed in none of the Pa–Pa pairs at 3.41 Å, all at 3.64 Å and none at 8.11 Å", "energy_meV_per_magnetic_atom": 47}, {"order": "spins opposed in all of the Pa–Pa pairs at 3.41 Å, all at 3.64 Å and all at 8.11 Å", "energy_meV_per_magnetic_atom": 76}]}, "ground_state": {"method": "r²SCAN+rVV10", "program": "dft", "energy_above_hull_meV_per_atom": 13}, "notes_on_the_results": {"notes": ["By their coarse meshes of k-points, the list's energies can be several meV off.", "The crystal's relaxation moved far from the starting structure.", "The magnetic order is undecided, since the lowest states are too close to rank with confidence. One of them has opposed spins and no net moment, and the values are for another.", "No state is clearly lower than this one, of those found from 20 collinear starts. The list's distances and energies, per Pa, are from rougher runs with fewer k-points, on the structure relaxed from parallel spins. With the full k-points, and relaxed only where that promised a gain, the best other state lies 0.1 meV per Pa lower. That is so slight that parallel spins are shown by convention. The list leaves out further states, from +48 up.", "It is a half-metal, with its gap in the minority spin. r²SCAN puts the filled 5f levels of protactinium too high and the empty ones too low, which can close a gap, and then makes its magnetic order and spin polarisation unreliable. Such salts are usually insulators, so the real crystal may well have a gap."]}}